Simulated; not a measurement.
{"formula": "RbVBr3", "space_group": "P-3c1", "property": "magnetic ordering temperature, exchange couplings and magnons", "method": {"name": "r²SCAN+U+rVV10 (U = 1 eV on V) fit to collinear orders' energies, with a classical Monte Carlo", "program": "The DFT code and UppASD 6.0.2", "known_error": "On oxides and fluorides with a U it was mostly too low, and came within a quarter of the measured ordering temperature for 7 of 9 in our first test but only 1 of 11 in a second, where it gave 0.1 to 2 times the measured one, and it was far too high for a ferromagnetic iodide."}, "notes": ["These values belong to the calculated collinear order, which may well not be the real one, and another order would have others.", "The couplings are from the energies of collinear orders, with the relaxed crystal held. 12 runs were made, in cells of up to 60 atoms. The k-meshes have 6 to 16 points.", "The Curie–Weiss temperature is much rougher than an ordering temperature, and can have the wrong sign where couplings compete.", "A coupling's neighbours are the number of such pairs that an atom of its first site has, on average.", "With the same couplings, quantum spins S would have mean-field and Curie–Weiss temperatures (S + 1)/S times as large as these classical ones.", "With a U the couplings and magnons may still be too strong. Classical spins order too low, which can hide that in the temperature.", "An element's sites are numbered as they come in the structure.", "The remaining notes are on the crystal's structure and ground state.", "In our tests on five chlorides and bromides, the gap in r²SCAN with a U was up to 1.5 eV too narrow.", "r²SCAN+U+rVV10 can choose the wrong magnetic order, or give one to a crystal that really has none."], "caution": "Some of these results are doubtful; see the notes after them.", "values": {"neel_temperature_K": null, "mean_field_temperature_K": 384, "curie_weiss_temperature_K": -402, "model_keeps_the_order": null, "magnon_bandwidth_meV": null, "mean_spins_with_what_they_induce_μB": {"V1": 3.0, "V2": 3.0}, "chief_couplings": [{"pair": "V1–V1", "distance_Å": 3.14, "neighbours": 2, "spins": "opposed", "J_meV": -50.3}, {"pair": "V1–V1", "distance_Å": 6.29, "neighbours": 2, "spins": "parallel", "J_meV": -1.0}, {"pair": "V2–V2", "distance_Å": 3.14, "neighbours": 2, "spins": "opposed", "J_meV": -50.5}, {"pair": "V2–V2", "distance_Å": 6.29, "neighbours": 2, "spins": "parallel", "J_meV": -1.1}, {"pair": "V2–V2", "distance_Å": 7.39, "neighbours": 3, "spins": "parallel", "J_meV": -0.17}, {"pair": "V1–V2", "distance_Å": 7.38, "neighbours": 6, "spins": "opposed", "J_meV": -0.2}]}, "structure": {"cell": {"a": 12.775, "c": 6.285}, "sites": [["Rb", "6f", 0.3324, 0, 0.25], ["V", "2b", 0, 0, 0], ["V", "4d", "1/3", "2/3", 0.0387], ["Br", "6f", 0.8343, 0, 0.25], ["Br", "12g", 0.1675, 0.5012, 0.7892]], "relaxed_in": "r²SCAN+U+rVV10 (U = 1 eV on V)", "starting_structure": "a calculated one from the Materials Project"}, "measured": ["The measured magnetic order is antiferromagnetic, in a triangular pattern, by susceptibility and torque measurements, at low temperature, for the crystal whose published structure has space group P6_3cm (Tanaka et al., Journal of the Physical Society of Japan, 1992).", "The measured Néel temperature is 28 K, by susceptibility and torque measurements, for the crystal whose published structure has space group P6_3cm (Tanaka et al., Journal of the Physical Society of Japan, 1992).", "A real order can be non-collinear, or repeat over a longer distance than any of the few arrangements that are calculated."], "ground_state": {"method": "r²SCAN+U+rVV10", "program": "dft", "energy_above_hull_meV_per_atom": 0, "magnetic_order": "antiferromagnetic"}, "notes_on_the_results": {"notes": ["They are fitted to E = −Σ J e·e over pairs of unit vectors, so a positive J favours parallel spins. There are 6 couplings, out to 7.4 Å, which take in those of longer bonds. The fit misses the energies by 0.09 meV per spin, where those energies span 100 meV per spin.", "All of one atom's couplings add up to: V1 +99.8, V2 +98.9 meV. In such a sum each counts as positive where it favours this order. In the model, parallel spins lie 102 meV per spin above this order, with the structure held.", "Cooled in UppASD, the model ends in a spiral or canted state, 0.05 meV per spin below this order. That gain is 0.1% of the cooled state's energy. In that state the V1–V2 pairs at 7.38 Å that are opposed in this order have a mean cosine of −0.59, and the V2–V2 pairs at 7.39 Å that are parallel in this order have a mean cosine of −0.30. The gain is under twice what the fit misses its own energies by, so it doesn't show which state is really lower.", "In a classical Monte Carlo (UppASD) the cooled state orders at 35 K, against 384 K in mean field. Since that state isn't the collinear order that was calculated, only the mean-field figure, which is nearly the same for both, is given as a value. Its couplings of over a twentieth of the strongest join the spins only into chains. The Monte Carlo's figure then rests on what little holds the order together, and on the shape of the sample that was simulated, so it isn't given as a value. Whether and where the real crystal orders would also depend on quantum fluctuations and on the anisotropy, which is left out."]}, "run_times": {"this_property": ["r²SCAN+U+rVV10 single point, 12 runs (spin-polarised): from 15 s (30 atoms, 16 k-points) to 53 s (60 atoms, 9 k-points) on 16 vCPUs (AMD EPYC), summing to 5.0 min.", "UppASD, classical Heisenberg Monte Carlo temperature scan with the model's ground state (6 spins and 30 couplings per cell, supercells of some thousands of spins): 48 s on 16 vCPUs (AMD EPYC).", "Together these used 93 vCPU-minutes."]}}